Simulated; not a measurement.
{"formula": "RbGaCr2O8", "space_group": "C2/m", "property": "point defect", "of": {"defect": "interstitial H"}, "method": {"name": "r²SCAN supercell at one k-point, searched from several starting structures in PBEsol, corrected for its size, and set against HSE06's band edges", "program": "VASP 6.6.1, with our DFT code for the band edges and the permittivity, and pydefect 0.10.1 for the correction"}, "notes": ["Charges from +1 to −1 were calculated, in a supercell of 48 atoms whose images lie 9.7 Å apart. There, at one mean-value k-point, away from Γ, VASP relaxed twelve defect structures with PBEsol, and then, with r²SCAN, the best at each charge that the defect held. A relaxation stops, often at its first step in the second functional, once it is predicted to gain under 4 meV more in the first or 8 meV in the second, and that gain is counted. One that runs out of steps may have up to 50 meV left. The size correction (after Kumagai and Oba) uses a static permittivity of 5.4 to 9.1 by axis.", "The remaining notes are on the crystal's structure and ground state.", "In a chromate or an alkali metal's vanadate, the gap in r²SCAN can be too wide, as four were by 15 to 23% in our tests."], "caution": "Some of these results are doubtful; see the notes after them.", "structure": {"cell": {"a": 8.59, "b": 5.442, "c": 8.035, "beta": 95.94}, "sites": [["Rb", "2a", 0, 0, 0], ["Ga", "2c", 0, 0, 0.5], ["Cr", "4i", 0.3771, 0, 0.695], ["O", "4i", 0.2278, 0, 0.5518], ["O", "4i", 0.3231, 0, 0.8794], ["O", "8j", 0.0159, 0.2491, 0.327]], "relaxed_in": "r²SCAN", "starting_structure": "a calculated one from the Materials Cloud three-dimensional crystals database, as copied in the data set Massive Atomic Diversity"}, "values": {"host_band_gap_eV": 3.76, "stable_charges": [1, 0, -1], "transition_levels": [{"charges": "+1/0", "above_valence_band_eV": 2.24, "below_conduction_band_eV": 1.52}, {"charges": "0/-1", "above_valence_band_eV": 3.34, "below_conduction_band_eV": 0.42}], "formation_energy_with_fermi_level_at_valence_band_top_eV": {"+1": -1.23, "0": 1.02, "-1": 4.36}, "formation_energy_with_fermi_level_in_mid_gap_eV": 0.66, "growth_for_these_energies": {"chemical_potentials_from_elements_at_0_K_eV": {"H": -1.39}, "in_equilibrium_with": ["solid Ga₂O₃ from the Materials Project", "solid Rb₂Cr₂O₇ from the Materials Project", "solid RbCr₃O₈ from the Materials Project", "solid GaO(OH) from the Materials Project"]}, "unpaired_electrons": {"+1": 0, "0": 1, "-1": 2}, "capture_of_a_carrier": {"charge_before": 0, "captures": "hole", "zero_phonon_line_eV": 2.24, "relaxation_energy_eV": 0.93, "mean_phonon_energy_meV": null, "huang_rhys_factor": null, "classical_barrier_to_nonradiative_capture_eV": null, "emission_peak_if_radiative_eV": 1.32, "emission_width_at_300_K_eV": 0.7}}, "ground_state": {"method": "r²SCAN", "program": "our DFT code", "energy_above_hull_meV_per_atom": 0, "magnetic_order": "none"}, "notes_on_the_results": {"notes": ["Aligned by the mean electrostatic potential, HSE06's valence-band top lies 0.67 eV below r²SCAN's, and its conduction-band bottom 0.44 eV above r²SCAN's, whose gap is 2.65 eV with the supercell's settings. Unless it is said below, a deep level stays put while those edges move, so its depth changes by that edge's shift.", "At a charge of +1, it has 1 O at 1.04 Å. At a charge of 0, with one unpaired electron and 77% of the atoms' spin on one Cr, it has 1 O at 1.03 Å. At a charge of −1, with two unpaired electrons and 75% of the atoms' spin on two Cr, it has 1 O at 1.05 Å.", "By these energies the crystal can't form from O₂ at 1000 K and 1 bar (−1.10 eV for O), so the growth that needs the least of that gas is taken, whether or not it is the best. From H₂ gas at 1000 K and 1 bar, whatever else that would form, H⁺ costs −1.91 eV with the Fermi level at the valence-band top.", "At a charge of 0 the defect can capture a hole from the valence-band top, which frees 2.24 eV. The atoms then rearrange, by 6.7 amu^½ Å in mass-weighted distance, and give 0.93 eV to phonons, so the emission peaks at 1.32 eV. Of that relaxation, 0.35 eV is the correction for the cell's size, mostly for the ions' polarisation beyond it. The motion and its forces are only those within the cell. An atom moves by 1.5 Å or more, so that distance is too long if a like site lies nearer. By the forces that set off that motion, the phonons' mean energy is 89 meV, and so the Huang–Rhys factor is 10. That makes the band 0.68 eV wide at half its height in the cold, and 0.70 eV at 300 K. The two states' parabolas cross 0.47 eV up, which is the classical barrier to capture without light. Any error in HSE06's gap passes into these energies. One pair of parabolas doesn't describe so long a move, so the phonons' energy, the Huang–Rhys factor and the barrier can't be trusted. The hole is taken from its band's edge, though by this method it first traps itself in this crystal, by 0.38 eV, which would lower the zero-phonon line by as much. In our tests in GaN, this method's emission peaks were 0.15 to 0.9 eV too low.", "H is bonded at −1 as it is at +1, so it isn't a hydride there, and the two electrons are on the host.", "Steam and hydrogen's other gaseous compounds are counted only as solids at 0 K, so in a crystal that hydrogen reduces easily the true formation energy is higher. With the Fermi level less than 1.23 eV above the valence-band top its energy is below zero, so it would form until it had pushed the Fermi level back.", "The level (0/−1) lies inside r²SCAN's own conduction band, and would leave the gap if it moved with that edge to HSE06's. By this method, the last electron at a charge of −1 is bound hardly more deeply, if at all, than one that traps itself in the perfect crystal, which gains 0.55 eV with its self-interaction avoided. So it may belong or pass to the host, and that charge may not be stable. Each charge's spin was chosen at a k-point that splits degenerate levels, and in PBEsol unless another came close there, so a higher one may be the true one. Only its likeliest places were calculated, so a lower one may have been missed. Only the nearest neighbours are listed, so longer bonds may be left out. In such a compound of Cr, HSE06's gap may be too wide as well as too narrow, and the levels' depths err with it. The edges' error also passes into the formation energies of charged states, and of those with a shallow or localised carrier."], "on_the_method": {"known_error": "This sort of defect wasn't checked systematically, but donors' levels deeper than 0.1 eV were 0.4 eV from measured ones on average, and anion vacancies' 0.6 eV; formation energies were 0.5 eV off for Schottky and Frenkel pairs, nearly all in halides, and a like calculation of neutral oxygen vacancies was 0.8 eV off."}}, "run_times": {"this_property": ["Our DFT code, r²SCAN single point (12 atoms, 48 k-points): 9 s on 4 vCPUs (Intel Xeon).", "Our DFT code, HSE06 single point with band energies (12 atoms, 63 k-points, bands at 5 k-points): 86 s on 16 vCPUs (AMD EPYC).", "Our DFT code, r²SCAN single point with band energies (12 atoms, 108 k-points, bands at 4 k-points): 12 s on 4 vCPUs (Intel Xeon).", "Our DFT code, r²SCAN DFPT Γ-point phonons, permittivity and Born charges with their ground state (12 atoms, 96 k-points, further k-points of its own for the field's response): 29 s on 16 vCPUs (AMD EPYC).", "pydefect, finite-size charge corrections, 14 runs: 1 to 3 s each on 4 vCPUs (AMD EPYC), summing to 31 s.", "Its runs, timed or not, include those on the perfect crystal, and any on an element, but not those behind its hull of competing phases."]}}